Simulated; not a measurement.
{"formula": "AgPdIrF6", "space_group": "P4_2nm", "property": "effective masses", "method": {"name": "r²SCAN without spin–orbit coupling or phonons, as the bare bands' conductivity masses, averaged over each edge's carriers at 300 K", "program": "The DFT code and BoltzTraP2 26.3.1"}, "notes": ["A carrier's mass is the harmonic mean over directions.", "The distance to the next band is the least at one k-point, among the states within 0.1 eV of the edge.", "The masses are averaged over magnetic domains.", "Spin–orbit coupling on its heavy atoms can change the masses markedly.", "The moments are held in their order, which a real crystal may have lost at 300 K. Another order, even of nearly the same energy, can halve or double a heavy mass.", "The remaining notes are on the crystal's structure and ground state.", "The ground state's band edges weren't searched for again with spin–orbit coupling, so its gap with that may be too wide. The ground state's two gaps alone don't show whether spin–orbit coupling has inverted the bands.", "With spin–orbit coupling a gap in r²SCAN is usually too narrow, unless the bands are inverted, so it needn't be nearer the real one than the gap without.", "r²SCAN can choose the wrong magnetic order, or give one to a crystal that really has none."], "caution": "Some of these results are doubtful; see the notes after them.", "values": {"electron_mass_mₑ": 20, "electron_masses_by_direction_mₑ": {"in the ab plane": 26, "along c": 14}, "electron_density_of_states_mass_mₑ": 15, "effective_density_of_conduction_states_at_300_K_per_cm3": 1.4e+21, "distance_to_the_next_conduction_band_of_its_spin_eV": 0.0, "hole_mass_mₑ": 9.2, "hole_masses_by_direction_mₑ": {"in the ab plane": 12, "along c": 6.2}, "hole_density_of_states_mass_mₑ": 6.8, "effective_density_of_valence_states_at_300_K_per_cm3": 4.4e+20, "distance_to_the_next_valence_band_of_its_spin_eV": 0.0}, "structure": {"cell": {"a": 5.001, "c": 10.388}, "sites": [["Ag", "2a", 0, 0, 0], ["Pd", "2a", 0, 0, 0.3293], ["Ir", "2a", 0, 0, 0.6661], ["F", "4c", 0.1745, 0.1745, 0.5137], ["F", "4c", 0.1878, 0.1878, 0.8119], ["F", "4c", 0.2166, 0.2166, 0.171]], "relaxed_in": "r²SCAN", "starting_structure": "a calculated one from the Alexandria database"}, "ground_state": {"method": "r²SCAN", "program": "dft", "energy_above_hull_meV_per_atom": 58, "magnetic_order": "antiferromagnetic"}, "notes_on_the_results": {"notes": ["The gap of these bands, 0.43 eV, is well under HSE06's, 1.57, so their edges may be other states than the real ones, or have other shapes.", "The magnetic cell is twice as large as the crystal's primitive cell. That folds the bands, so the next band can be the same one, brought from another wavevector.", "The remaining notes are on the crystal's structure and ground state.", "Without a U, the gap in r²SCAN of a compound with moments on an open d shell can be several times too narrow."], "on_the_method": {"known_error": "We have no test on magnets or on bands as narrow as its electrons' and holes', whose masses depend strongly on the functional, and whose real carriers often hop as small polarons."}}, "run_times": {"this_property": ["r²SCAN single point with band energies, 6 runs (36 atoms, 72 k-points, spin-polarised): from 42 s (bands at 5 k-points) to 8.2 min (bands at 320 k-points) on 16 vCPUs (AMD EPYC), summing to 25 min.", "BoltzTraP2, band interpolation and Boltzmann transport (36 atoms, 32 bands, 240 irreducible k-points): 8 s on 4 vCPUs (AMD EPYC).", "Together these used 6.7 vCPU-hours."]}}